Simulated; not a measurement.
{"formula": "CaCO3", "space_group": "P321", "property": "surface energy and band edges", "of": {"face": "(1 0 -1 0)", "terminations": ["O, with CaCO at 0.32 Å beneath it as cut", "O, with CaCO at 0.32 Å beneath it as cut"]}, "method": {"name": "r²SCAN on a slab, with HSE06 for the band edges that are marked so", "program": "dft", "known_error": "In our tests on ten faces, ionisation energies were on average 0.4 eV off in HSE06 and 0.8 in r²SCAN, and up to 1.1 and 1.7 too low (MgO), and seven faces' affinities 0.3 and 0.4 eV off on average, and up to 0.9 and 1.2; the surface energy is untested."}, "notes": ["The band edges are the crystal's own, and leave out the face's states in the gap, which either side may hold.", "The cut breaks 9.3 Ca–O (2.35 to 2.36 Å) and 4.7 C–O (1.29 Å) bonds per nm², for the two new faces together.", "The slab's two sides end in the same planes, but their atoms may lie differently, so its energy and stress are their means, and any pair of numbers has one for each.", "The slab is bare and stoichiometric. A learned potential (PET-OMat) chose its cut and starting positions, from which r²SCAN relaxed it, with its middle held. A reconstruction may have been missed.", "The remaining notes are on the crystal's structure and ground state.", "The gap in r²SCAN is typically 20 to 30% too narrow, by our tests."], "caution": "Some of these results are doubtful; see the notes after them.", "structure": {"cell": {"a": 4.978, "c": 8.618}, "sites": [["Ca", "1a", 0, 0, 0], ["Ca", "2d", "1/3", "2/3", 0.3347], ["C", "1b", 0, 0, 0.5], ["C", "2d", "1/3", "2/3", 0.8296], ["O", "3f", 0.7417, 0, 0.5], ["O", "6g", 0.077, 0.4063, 0.8297]], "relaxed_in": "r²SCAN", "starting_structure": "a calculated one from the Materials Project", "slab": {"atoms": 75, "thickness_A": 21.6, "surface_cell": {"a": 4.98, "b": 8.62, "gamma": 90.0}}}, "values": {"mean_surface_energy_J_per_m2": 0.68, "ionisation_energy_eV": [7.33, 7.33], "electron_affinity_eV": [1.6, 1.6], "ionisation_energy_hse06_eV": [8.27, 8.27], "electron_affinity_hse06_eV": [1.23, 1.23], "filled_surface_states_above_valence_top_eV": 0.62, "mean_tensile_surface_stress_averaged_over_directions_N_per_m": 0.0, "outer_atoms_move_out_from_slab_middle_A": [{"O": -0.2}, {"O": -0.2}]}, "measured": ["Measured on CaCO3 (R-3c): surface energy 0.23 J/m² (single crystal, solid-vapour).", "Measured on CaCO3 (R-3c): surface energy 0.23 J/m² (single crystal, 298 K)."], "ground_state": {"method": "r²SCAN", "program": "dft", "energy_above_hull_meV_per_atom": 8, "magnetic_order": "none"}, "notes_on_the_results": {"notes": ["Relaxing forms new C–O bonds of 1.25 Å in place of severed ones.", "It moves O atoms by up to 2.5 Å, so the values are of a face that has rearranged, and may no longer end as it was cut.", "The surface energy isn't converged with thickness: a thinner slab gives 0.76 J/m².", "The surface stress isn't converged with thickness: a thinner slab gives 0.7 N/m.", "The remaining notes are on the crystal's structure and ground state.", "The crystal's relaxation began in space group C2 with 15 atoms in the primitive cell, and ended within 0.03 Å of the higher symmetry of space group P321.", "The crystal lies 8 meV per atom above another structure of this formula, a measured one (COD 9000965) in space group R-3c."]}, "run_times": {"this_property": ["The learned potential PET-OMat, first guess at the structure, which DFT may not use (15 atoms): 14 s on 4 vCPUs (AMD EPYC).", "The learned potential PET-OMat, screening and relaxations of candidate slabs, 3 runs (at most 128 atoms): from 1.8 min (1 face) to 12 min (13 faces) on 16 vCPUs (AMD EPYC), summing to 19 min.", "r²SCAN relaxation in a fixed cell, 6 runs (8 k-points, cell with vacuum): from 25 s (60 atoms, 6 steps) to 2.1 min (90 atoms, 9 steps) on 16 vCPUs, summing to 7.2 min.", "r²SCAN single point, 10 runs: from 10 s (60 atoms, 3 k-points, cell with vacuum) to 98 s (75 atoms, 15 k-points, cell with vacuum) on 16 vCPUs, summing to 6.7 min.", "r²SCAN single point, 2 runs (15 atoms): 32 s (80 k-points) and 37 s (90 k-points) on 4 vCPUs (Intel Xeon).", "r²SCAN single point with band energies, 3 runs (cell with vacuum): from 1.8 min (90 atoms, 10 k-points, bands at 22 k-points) to 7.1 min (90 atoms, 15 k-points, bands at 29 k-points) on 16 vCPUs, summing to 12 min.", "r²SCAN single point with band energies, 2 runs (15 atoms, bands at 1 k-point): 9 s (36 k-points) and 11 s (50 k-points) on 4 vCPUs (Intel Xeon).", "HSE06 single point with band energies (15 atoms, 36 k-points, bands at 5 k-points): 29 s on 16 vCPUs (Intel Xeon).", "HSE06 single point, 3 runs (cell with vacuum): from 59 s (60 atoms, 3 k-points) to 1.7 min (60 atoms, 6 k-points) on 16 vCPUs (Intel Xeon), summing to 3.9 min.", "Together these used 13 vCPU-hours.", "These runs were for 3 cuts of its faces together."]}}